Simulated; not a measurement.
{"series": "The ions of Mo(NtBu)Clₙ, in the gas", "what_changes": "the number of Cl ligands, n", "about": "These values are gathered from the members' own records, and the series may have further members that aren't given here. A pair of members is compared in the methods that have both. The methods disagree on it if two put it in opposite orders, each by more than any stated margin, and it's otherwise too close to tell if one is within that margin. Signs are counted likewise. A percentage is null where the mean size is within the margin. Agreement between methods doesn't show that they're right.", "quantities": [{"quantity": "the vertical ionisation energy, in eV", "methods_and_checks": ["Single points in PySCF, in a triple-zeta basis with diffuse functions (quadruple zeta for CCSD(T)), on ωB97X-D3(BJ) structures, with a shared spin–orbit shift and, unless the value is vertical, zero-point energy. A member may never have been made. The check that follows covers only the members that are marked as within it. On 24 measured vertical ionisation energies of transition metals' compounds (d⁰ and d¹⁰ halides and oxides, metallocenes and two carbonyls), ωB97M-V is off by a mean of 0.22 eV (2.3%), which passes the limit of 5% that was set beforehand, as do its trends."], "members": [{"member": "Mo(NtBu)", "note": "The methods disagree on the spin of Mo(NtBu): the quintet is lower in PBE0-D3(BJ) and r²SCAN-D4, by up to 0.35 eV. The relaxed Mo(NtBu) is taken as the triplet in every method. In the reference determinant of B2GP-PLYP-D3(BJ), Mo(NtBu)⁺ at the neutral's structure is a mixture of spins (⟨S²⟩ is 4.17, against 3.75 for a pure quartet), which makes B2GP-PLYP-D3(BJ) less sure. Its own record has more doubts.", "ωB97M-V": 6.01, "PBE0-D3(BJ)": 5.67, "r²SCAN-D4": 5.54, "B2GP-PLYP-D3(BJ)": 6.03, "CCSD(T)": 6.06}, {"member": "Mo(NtBu)Cl", "note": "In the reference determinant of CCSD(T), Mo(NtBu)Cl⁺ at the neutral's structure is a mixture of spins (⟨S²⟩ is 2.17, against 2.00 for a pure triplet), which makes CCSD(T) and B2GP-PLYP-D3(BJ) less sure.", "ωB97M-V": 7.78, "PBE0-D3(BJ)": 7.83, "r²SCAN-D4": 7.91, "B2GP-PLYP-D3(BJ)": 7.98, "CCSD(T)": 7.94}, {"member": "Mo(NtBu)Cl2", "note": "In the reference determinant of B2GP-PLYP-D3(BJ), Mo(NtBu)Cl2⁺ at the neutral's structure is a mixture of spins (⟨S²⟩ is 0.96, against 0.75 for a pure doublet), which makes B2GP-PLYP-D3(BJ) less sure.", "ωB97M-V": 8.3, "PBE0-D3(BJ)": 8.15, "r²SCAN-D4": 7.9, "B2GP-PLYP-D3(BJ)": 8.1}], "agreement": {"margin": 0.05, "all methods": {"on_each_member's_sign": {"agree": 3, "disagree": 0}, "on_each_pair's_order": {"agree": 2, "disagree": 0, "too_close_to_tell": 1}}, "PBE0-D3(BJ) against ωB97M-V": {"on_each_member's_sign": {"agree": 3, "disagree": 0}, "on_each_pair's_order": {"agree": 3, "disagree": 0}, "mean_difference": -0.147, "mean_absolute_difference_as_percent_of_the_mean_size": 2.4, "mean_absolute_difference_in_changes_between_members_as_percent_of_their_mean_size": 17.0}, "r²SCAN-D4 against ωB97M-V": {"on_each_member's_sign": {"agree": 3, "disagree": 0}, "on_each_pair's_order": {"agree": 2, "disagree": 0, "too_close_to_tell": 1}, "mean_difference": -0.247, "mean_absolute_difference_as_percent_of_the_mean_size": 4.5, "mean_absolute_difference_in_changes_between_members_as_percent_of_their_mean_size": 26.2}, "B2GP-PLYP-D3(BJ) against ωB97M-V": {"on_each_member's_sign": {"agree": 3, "disagree": 0}, "on_each_pair's_order": {"agree": 3, "disagree": 0}, "mean_difference": 0.00667, "mean_absolute_difference_as_percent_of_the_mean_size": 1.9, "mean_absolute_difference_in_changes_between_members_as_percent_of_their_mean_size": 17.5}, "CCSD(T) against ωB97M-V": {"on_each_member's_sign": {"agree": 2, "disagree": 0}, "on_each_pair's_order": {"agree": 1, "disagree": 0}, "mean_difference": 0.105, "mean_absolute_difference_as_percent_of_the_mean_size": 1.5, "mean_absolute_difference_in_changes_between_members_as_percent_of_their_mean_size": 6.2}}}, {"quantity": "the adiabatic ionisation energy, in eV", "methods_and_checks": ["Single points in PySCF, in a triple-zeta basis with diffuse functions (quadruple zeta for CCSD(T)), on ωB97X-D3(BJ) structures, with a shared spin–orbit shift and, unless the value is vertical, zero-point energy. A member may never have been made. Each ion has the lowest form that any start reached. Other isomers weren't searched for, and may lie lower. The check that follows covers only the members that are marked as within it. On 23 measured adiabatic ionisation energies of transition metals' compounds (small oxides, carbonyls, Cp compounds and three monofluorides), ωB97M-V is off by a mean of 0.22 eV (2.9%), which passes the limit of 5% that was set beforehand, as do its trends."], "members": [{"member": "Mo(NtBu)", "note": "The methods disagree on the spin of Mo(NtBu): the quintet is lower in PBE0-D3(BJ) and r²SCAN-D4, by up to 0.35 eV. The relaxed Mo(NtBu) is taken as the triplet in every method. In the reference determinant of CCSD(T), Mo(NtBu) is a mixture of spins (⟨S²⟩ is 2.23, against 2.00 for a pure triplet), which makes CCSD(T) and B2GP-PLYP-D3(BJ) less sure. Its own record has more doubts.", "ωB97M-V": 5.99, "PBE0-D3(BJ)": 5.66, "r²SCAN-D4": 5.52, "B2GP-PLYP-D3(BJ)": 6.0, "CCSD(T)": 6.04}, {"member": "Mo(NtBu)Cl", "note": "In the reference determinant of B2GP-PLYP-D3(BJ), Mo(NtBu)Cl⁺ is a mixture of spins (⟨S²⟩ is 2.28, against 2.00 for a pure triplet), which makes B2GP-PLYP-D3(BJ) less sure.", "ωB97M-V": 7.33, "PBE0-D3(BJ)": 7.31, "r²SCAN-D4": 7.29, "B2GP-PLYP-D3(BJ)": 7.32, "CCSD(T)": 7.41}, {"member": "Mo(NtBu)Cl2", "ωB97M-V": 7.97, "PBE0-D3(BJ)": 7.83, "r²SCAN-D4": 7.63, "B2GP-PLYP-D3(BJ)": 7.7}], "agreement": {"margin": 0.05, "all methods": {"on_each_member's_sign": {"agree": 3, "disagree": 0}, "on_each_pair's_order": {"agree": 3, "disagree": 0}}, "PBE0-D3(BJ) against ωB97M-V": {"on_each_member's_sign": {"agree": 3, "disagree": 0}, "on_each_pair's_order": {"agree": 3, "disagree": 0}, "mean_difference": -0.163, "mean_absolute_difference_as_percent_of_the_mean_size": 2.3, "mean_absolute_difference_in_changes_between_members_as_percent_of_their_mean_size": 15.7}, "r²SCAN-D4 against ωB97M-V": {"on_each_member's_sign": {"agree": 3, "disagree": 0}, "on_each_pair's_order": {"agree": 3, "disagree": 0}, "mean_difference": -0.283, "mean_absolute_difference_as_percent_of_the_mean_size": 4.0, "mean_absolute_difference_in_changes_between_members_as_percent_of_their_mean_size": 21.7}, "B2GP-PLYP-D3(BJ) against ωB97M-V": {"on_each_member's_sign": {"agree": 3, "disagree": 0}, "on_each_pair's_order": {"agree": 3, "disagree": 0}, "mean_difference": -0.09, "mean_absolute_difference_as_percent_of_the_mean_size": 1.4, "mean_absolute_difference_in_changes_between_members_as_percent_of_their_mean_size": 14.1}, "CCSD(T) against ωB97M-V": {"on_each_member's_sign": {"agree": 2, "disagree": 0}, "on_each_pair's_order": {"agree": 1, "disagree": 0}, "mean_difference": 0.065, "mean_absolute_difference_as_percent_of_the_mean_size": 1.0, "mean_absolute_difference_in_changes_between_members_as_percent_of_their_mean_size": 2.2}}}, {"quantity": "the adiabatic electron affinity, in eV", "methods_and_checks": ["Single points in PySCF, in a triple-zeta basis with diffuse functions (quadruple zeta for CCSD(T)), on ωB97X-D3(BJ) structures, with a shared spin–orbit shift and, unless the value is vertical, zero-point energy. A member may never have been made. Each ion has the lowest form that any start reached. Other isomers weren't searched for, and may lie lower. The check that follows covers only the members that are marked as within it. On 36 measured adiabatic electron affinities of transition metals' compounds (mostly oxides and carbonyls, with only two halides), ωB97M-V is off by a mean of 0.20 eV (9.8%), which passes the limit of 12% that was set beforehand, as do its trends."], "members": [{"member": "Mo(NtBu)", "note": "The methods disagree on the spin of Mo(NtBu): the quintet is lower in PBE0-D3(BJ) and r²SCAN-D4, by up to 0.35 eV. The relaxed Mo(NtBu) is taken as the triplet in every method. In PBE0-D3(BJ) and r²SCAN-D4 the adiabatic affinity is above the vertical detachment energy, by up to 0.34 eV in electronic energy, which a method's own lowest structures and states couldn't give. These are single points on ωB97X-D3(BJ)'s, so at least one of the two values is poor there. Its own record has more doubts.", "ωB97M-V": 0.8, "PBE0-D3(BJ)": 0.86, "r²SCAN-D4": 1.02, "B2GP-PLYP-D3(BJ)": 0.62, "CCSD(T)": 0.77}, {"member": "Mo(NtBu)Cl", "note": "In the reference determinant of B2GP-PLYP-D3(BJ), Mo(NtBu)Cl⁻ is a mixture of spins (⟨S²⟩ is 2.17, against 2.00 for a pure triplet), which makes B2GP-PLYP-D3(BJ) less sure.", "ωB97M-V": 1.38, "PBE0-D3(BJ)": 1.01, "r²SCAN-D4": 0.9, "B2GP-PLYP-D3(BJ)": 1.34, "CCSD(T)": 1.34}, {"member": "Mo(NtBu)Cl2", "note": "The methods disagree on the spin of Mo(NtBu)Cl2⁻: the quartet is lower in PBE0-D3(BJ) and r²SCAN-D4, by up to 0.05 eV. The relaxed Mo(NtBu)Cl2⁻ is taken as the doublet in every method.", "ωB97M-V": 1.59, "PBE0-D3(BJ)": 1.36, "r²SCAN-D4": 1.36, "B2GP-PLYP-D3(BJ)": 1.55}], "agreement": {"margin": 0.05, "all methods": {"on_each_member's_sign": {"agree": 3, "disagree": 0}, "on_each_pair's_order": {"agree": 2, "disagree": 1}}, "PBE0-D3(BJ) against ωB97M-V": {"on_each_member's_sign": {"agree": 3, "disagree": 0}, "on_each_pair's_order": {"agree": 3, "disagree": 0}, "mean_difference": -0.18, "mean_absolute_difference_as_percent_of_the_mean_size": 17.5, "mean_absolute_difference_in_changes_between_members_as_percent_of_their_mean_size": 54.4}, "r²SCAN-D4 against ωB97M-V": {"on_each_member's_sign": {"agree": 3, "disagree": 0}, "on_each_pair's_order": {"agree": 2, "disagree": 1}, "mean_difference": -0.163, "mean_absolute_difference_as_percent_of_the_mean_size": 24.7, "mean_absolute_difference_in_changes_between_members_as_percent_of_their_mean_size": 88.6}, "B2GP-PLYP-D3(BJ) against ωB97M-V": {"on_each_member's_sign": {"agree": 3, "disagree": 0}, "on_each_pair's_order": {"agree": 3, "disagree": 0}, "mean_difference": -0.0867, "mean_absolute_difference_as_percent_of_the_mean_size": 6.9, "mean_absolute_difference_in_changes_between_members_as_percent_of_their_mean_size": 17.7}, "CCSD(T) against ωB97M-V": {"on_each_member's_sign": {"agree": 2, "disagree": 0}, "on_each_pair's_order": {"agree": 1, "disagree": 0}, "mean_difference": -0.035, "mean_absolute_difference_as_percent_of_the_mean_size": 3.2, "mean_absolute_difference_in_changes_between_members_as_percent_of_their_mean_size": 1.7}}}, {"quantity": "the peak of the total cross section for ionisation by electrons, in Å²", "methods_and_checks": ["The binary-encounter-Bethe (BEB) model, on PySCF's Hartree–Fock orbitals with its threshold moved to DFT's ionisation energy, or on G₀W₀'s levels from ωB97X-D3(BJ). Both have core potentials beyond Ne. On 1 measured peak cross section of a transition metal's compound, BEB on Hartree–Fock's levels is off by 0.30 Å² (2.0%), but that is too few to judge."], "members": [{"member": "Mo(NtBu)", "note": "The methods disagree on the spin of Mo(NtBu): the quintet is lower in PBE0-D3(BJ) and r²SCAN-D4, by up to 0.35 eV. The relaxed Mo(NtBu) is taken as the triplet in every method. In the reference determinant of CCSD(T), Mo(NtBu) is a mixture of spins (⟨S²⟩ is 2.23, against 2.00 for a pure triplet), which makes CCSD(T) and B2GP-PLYP-D3(BJ) less sure.", "BEB on Hartree–Fock's levels": 17.2, "BEB on G₀W₀'s levels": 21.1}, {"member": "Mo(NtBu)Cl", "BEB on Hartree–Fock's levels": 19.7, "BEB on G₀W₀'s levels": 22.9}, {"member": "Mo(NtBu)Cl2", "BEB on Hartree–Fock's levels": 22.0, "BEB on G₀W₀'s levels": 25.5}], "agreement": {"BEB on G₀W₀'s levels against BEB on Hartree–Fock's levels": {"on_each_member's_sign": {"agree": 3, "disagree": 0}, "on_each_pair's_order": {"agree": 3, "disagree": 0}, "mean_difference": 3.53, "mean_absolute_difference_as_percent_of_the_mean_size": 18.0, "mean_absolute_difference_in_changes_between_members_as_percent_of_their_mean_size": 14.6}}}, {"quantity": "the mean static electronic polarisability, in Å³", "methods_and_checks": ["ωB97M-V without its VV10 term, in PySCF, with all electrons in x2c-TZVPPall and diffuse functions. The polarisability is the electronic part alone, from the dipole in small static fields. The check that follows covers only the members that are marked as within it. On 16 measured polarisabilities (of hydrides, halides, three metallocenes and OsO4), ωB97M-V is off by a mean of 0.31 Å³ (3.6%), which passes the limit of 6% that was set beforehand, as do its trends."], "members": [{"member": "Mo(NtBu)", "note": "The methods disagree on the spin of Mo(NtBu): the quintet is lower in PBE0-D3(BJ) and r²SCAN-D4, by up to 0.35 eV. The relaxed Mo(NtBu) is taken as the triplet in every method. In the reference determinant of CCSD(T), Mo(NtBu) is a mixture of spins (⟨S²⟩ is 2.23, against 2.00 for a pure triplet), which makes CCSD(T) and B2GP-PLYP-D3(BJ) less sure.", "ωB97M-V": 24.5}, {"member": "Mo(NtBu)Cl", "ωB97M-V": 18.3}, {"member": "Mo(NtBu)Cl2", "ωB97M-V": 19.5}]}]}